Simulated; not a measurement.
{"formula": "Na3Sr3Bi2P", "space_group": "P-62m", "property": "spin–orbit splittings at the band edges", "method": {"name": "r²SCAN with spin–orbit coupling", "program": "dft", "known_error": "In our tests on 11 semiconductors with no atom heavier than tellurium, r²SCAN's split-off energies were typically 5% under the measured ones (in Carrier and Wei, arXiv:cond-mat/0403409), while its gaps are usually too narrow, and its spin splittings have had only one test against measurement (Sakano et al., arXiv:1205.3005)."}, "notes": ["The bands, and so the gap, were made self-consistent with spin–orbit coupling, with no atom moved.", "The remaining notes are on the crystal's structure and ground state.", "Without spin–orbit coupling, the gap in r²SCAN+rVV10 of a compound of Pb, Bi or Po can be far wider than the real one, as it is in PbTe and Bi₂Te₃.", "With spin–orbit coupling a gap in r²SCAN+rVV10 is usually too narrow, so it needn't be nearer the real one than the gap without."], "caution": "Some of these results are doubtful; see the notes after them.", "structure": {"cell": {"a": 8.138, "c": 4.786}, "sites": [["Na", "3f", 0.2291, 0, 0], ["Sr", "3g", 0.6077, 0, 0.5], ["Bi", "2c", "1/3", "2/3", 0], ["P", "1b", 0, 0, 0.5]], "relaxed_in": "r²SCAN+rVV10", "starting_structure": "a calculated one, made by putting other elements into a structure from the Materials Project or the Crystallography Open Database and relaxing it with the learned potential PET-OMat"}, "values": {"r²SCAN_gap_without_the_coupling_eV": 1.15, "r²SCAN_gap_with_the_coupling_eV": 0.87, "valence_top_at": "Γ", "conduction_bottom_at": "Γ", "valence_spin_splitting_meV": 0, "valence_spin_splitting_coefficient_α_eV_Å": "under 0.05", "conduction_spin_splitting_meV": 0, "conduction_spin_splitting_coefficient_α_eV_Å": "under 0.05"}, "ground_state": {"method": "r²SCAN+rVV10", "program": "dft", "energy_above_hull_meV_per_atom": 25, "magnetic_order": "none"}, "notes_on_the_results": {"notes": ["Without the coupling, the valence edge at Γ has three levels within 398 meV. With it, the second pair of levels there lies 385 meV lower than the first, and the third 790 meV lower. The closest fit to one threefold level has a split-off energy of 518 meV. That doesn't count as a value, since levels so far apart may be unrelated, and fit by chance.", "Without the coupling, the conduction edge isn't a threefold level that lies clear of the other bands, so it gets no split-off energy.", "Spins at the valence edge: the band's two branches lie within 1 meV of each other. Near Γ they have no splitting that is linear in k, or one with a coefficient under 0.05 eV Å.", "Spins at the conduction edge: the band's two branches lie within 1 meV of each other. Near Γ they have no splitting that is linear in k, or one with a coefficient under 0.05 eV Å."]}, "run_times": {"this_property": ["r²SCAN single point, 2 runs (9 atoms): 7 s (45 k-points) and 14 s (200 k-points) on 4 vCPUs (Intel Xeon).", "r²SCAN single point with band energies, 2 runs (9 atoms, 45 k-points): 8 s (bands at 3 k-points) and 29 s (bands at 49 k-points) on 4 vCPUs (Intel Xeon).", "r²SCAN+SOC single point with band energies (9 atoms, 45 k-points, with a search for the band edges over many further k-points): 23 s on 16 vCPUs (Intel Xeon).", "Together these used 10 vCPU-minutes."]}}